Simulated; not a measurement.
{"material": "amorphous Al₁O₀.₃₃N₀.₇₈ on monolayer MoS₂", "family": "amorphous insulators on monolayer channels", "design": {"channel": "MoS2", "host": "Al", "guest": null, "share": 0.3, "nitrogen": 0.7}, "what": "one periodic stack of amorphous Al₁O₀.₃₃N₀.₇₈ and monolayer MoS₂, with two interfaces", "formula": "Al72Mo12H8N58O25S24", "method": "A stack is periodic, with one perfect trigonal prismatic sheet of 12 formula units between the two faces of a film of the insulator. The film was melted and quenched alone by the learned potential PET-MAD, with every mass set to 25 u, and four hydrogens on each face, which extra anions balance (two H₂O in an oxide). Restraints kept it within 21 Å, the anions apart, and each hydrogen on an anion near its face. That potential, with D3's dispersion, laid the sheet on the film and set the stack's height. Then r²SCAN+rVV10 relaxed its atoms for up to about eight steps at Γ, and r²SCAN at one other k-point lined up the sheet and the film's middle by the potentials at their atoms. The insulator's edges are medians over 6 cells of the glass alone, which PET-MAD quenched and r²SCAN relaxed. They are from PBE0 with 1/ε∞ of exact exchange, in one snapshot of PET-MAD's zero-point and 300 K vibrations. The sheet is cut from the 2H crystal, as r²SCAN+rVV10 relaxes that. Its edges are the free sheet's in HSE06, each moved as spin–orbit coupling moves r²SCAN's. The code is our DFT code, but for the crystal, the spin–orbit shifts and the glass's ε∞, which are VASP's.", "check_against_measurements": {"summary": "This method failed its check, against 20 barriers for holes by photoemission on MoS₂ and WS₂ of one or more layers. A change of insulator was 1.31 eV off (root mean square), where 0.5 was allowed and predicting no change gives 1.28. The values were 1.0 eV off, and the worst, one each of TiO₂ and ZnO, 2.5 eV. Three changes of channel on silica were 0.95 eV off, against 0.57. Six conduction edges by internal photoemission were from 0.4 eV too low to 1.4 eV too high. These figures are from before hydrogen was tethered to the anions in the melt. The channel's gap, which the barrier for electrons subtracts, is unchecked, as are the density, the permittivity and the bonds.", "properties": {}}, "caveats": ["The barriers rest on the dipoles of the film's faces, which the potential and the assumed amount of hydrogen set, and the standard errors leave that out. The potential feels no long-range field, and nothing keeps a film unpolarised. So a stack's barriers are for the film's middle, between faces whose own can differ by 2 eV. An insulator that is grown on a sheet may meet it quite differently, and its screening of the sheet's gap isn't included.", "A stack has a gap if r²SCAN gives it over 0.3 eV at its one k-point. The others are averaged in, and the mean is unsound if they are the majority.", "By our own rule, a cell is partly crystallised if its cations' strongest Bragg peak is over half a perfect crystal's. Glassy ones have 0.15 to 0.4 of it, and some lie between.", "The hybrid's gaps of these glasses can miss those of real films by about 2 eV either way. Silica's is 9.9 eV against a measured 8.9 (Afanas'ev and Stesmans, 2000).", "The quick quench leaves defects in some films, such as molecules of water, or silicon with under four anions."], "this_stack": {"electron_barrier_ev": 1.532, "hole_barrier_ev": 0.745, "r2scan_gap_at_one_k_point_ev": 1.18}, "mean_of_all_stacks": {"electron_barrier_ev": 1.55, "hole_barrier_ev": 0.725, "percent_with_a_gap": 93.75}, "partly_crystallised": false, "strongest_bragg_peak_of_the_cations": 0.41, "closest_pair_across_without_hydrogen": {"atoms": "S–O", "angstrom": 2.88}, "hydrogens_on_no_anion": 0, "oxygens_with_two_or_more_hydrogens": 0, "quench_ps": 14.7, "structure_from_learned_potential": {"lattice_angstrom": [[11.0, 0.0, 0.0], [-5.5, 9.526, 0.0], [0.0, 0.0, 26.508]], "sites_fractional": [["Mo", 0.1469, 0.666, 0.0533], ["S", 0.8141, 0.3326, 0.9941], ["S", 0.8127, 0.3328, 0.1117], ["Mo", 0.3125, 0.9995, 0.0539], ["S", 0.9806, 0.6675, 0.9945], ["S", 0.9785, 0.665, 0.1114], ["Mo", 0.1458, 0.1678, 0.0542], ["S", 0.8129, 0.8335, 0.9947], ["S", 0.8118, 0.8332, 0.112], ["Mo", 0.3133, 0.4998, 0.0534], ["S", 0.9803, 0.1666, 0.9948], ["S", 0.9786, 0.1669, 0.1125], ["Mo", 0.4807, 0.833, 0.0527], ["S", 0.1462, 0.4985, 0.995], ["S", 0.1467, 0.4999, 0.1121], ["Mo", 0.4791, 0.3326, 0.0531], ["S", 0.1433, 0.0009, 0.9967], ["S", 0.145, 0.0005, 0.1121], ["Mo", 0.6459, 0.6666, 0.0531], ["S", 0.3124, 0.3325, 0.9949], ["S", 0.3143, 0.3343, 0.1122], ["Mo", 0.8131, 0.9999, 0.0533], ["S", 0.4794, 0.6658, 0.9944], ["S", 0.4799, 0.6671, 0.1119], ["Mo", 0.6467, 0.1661, 0.0527], ["S", 0.3135, 0.8344, 0.9953], ["S", 0.315, 0.8324, 0.1114], ["Mo", 0.8131, 0.499, 0.0527], ["S", 0.4788, 0.1658, 0.9946], ["S", 0.4808, 0.1668, 0.1118], ["Mo", 0.9779, 0.8324, 0.0538], ["S", 0.6458, 0.4996, 0.9943], ["S", 0.6465, 0.4993, 0.1115], ["Mo", 0.9799, 0.3328, 0.0534], ["S", 0.6473, 0.9999, 0.9941], ["S", 0.6463, 0.0005, 0.1116], ["Al", 0.5369, 0.6942, 0.3632], ["Al", 0.712, 0.408, 0.8207], ["Al", 0.3879, 0.9827, 0.4581], ["O", 0.3285, 0.3652, 0.4172], ["Al", 0.3507, 0.1548, 0.7171], ["N", 0.3809, 0.9756, 0.2963], ["Al", 0.9482, 0.7332, 0.8156], ["N", 0.6922, 0.6296, 0.2375], ["N", 0.2564, 0.6798, 0.8837], ["N", 0.8471, 0.9629, 0.7461], ["N", 0.9988, 0.2629, 0.4217], ["Al", 0.051, 0.5086, 0.6023], ["N", 0.4039, 0.3349, 0.7386], ["N", 0.8144, 0.5942, 0.3234], ["Al", 0.5625, 0.9161, 0.6291], ["N", 0.55, 0.8991, 0.7023], ["Al", 0.411, 0.349, 0.8136], ["N", 0.8903, 0.3129, 0.308], ["O", 0.6221, 0.9535, 0.3792], ["Al", 0.9609, 0.0785, 0.4231], ["N", 0.3909, 0.892, 0.6024], ["Al", 0.6801, 0.554, 0.5335], ["Al", 0.3255, 0.3719, 0.3438], ["Al", 0.5766, 0.9117, 0.8331], ["N", 0.4982, 0.4381, 0.512], ["N", 0.2123, 0.8273, 0.4983], ["Al", 0.538, 0.635, 0.2692], ["O", 0.5628, 0.1597, 0.3682], ["N", 0.0365, 0.8648, 0.3085], ["O", 0.7605, 0.0148, 0.8572], ["N", 0.1884, 0.8439, 0.2091], ["N", 0.3678, 0.6664, 0.5338], ["N", 0.0028, 0.7077, 0.4147], ["Al", 0.0007, 0.6998, 0.3443], ["N", 0.2544, 0.1944, 0.5417], ["O", 0.0227, 0.4906, 0.727], ["O", 0.3724, 0.6103, 0.2557], ["O", 0.22, 0.6162, 0.6272], ["Al", 0.3265, 0.6079, 0.8357], ["Al", 0.8411, 0.4421, 0.529], ["N", 0.8164, 0.7774, 0.832], ["Al", 0.043, 0.0867, 0.7464], ["N", 0.9022, 0.5473, 0.8294], ["Al", 0.6354, 0.6651, 0.8104], ["Al", 0.0861, 0.8041, 0.5549], ["Al", 0.6109, 0.8778, 0.4473], ["Al", 0.2093, 0.6287, 0.7247], ["N", 0.9505, 0.0249, 0.6107], ["N", 0.5901, 0.4806, 0.8361], ["Al", 0.77, 0.8304, 0.6118], ["Al", 0.8188, 0.7799, 0.725], ["O", 0.3721, 0.1809, 0.8344], ["N", 0.6223, 0.4572, 0.4127], ["O", 0.3635, 0.472, 0.5972], ["N", 0.0969, 0.2722, 0.7379], ["N", 0.0655, 0.0922, 0.8218], ["N", 0.6387, 0.3194, 0.7605], ["N", 0.2876, 0.4192, 0.818], ["Al", 0.6, 0.4528, 0.7261], ["N", 0.1768, 0.9512, 0.6049], ["N", 0.4947, 0.5247, 0.3284], ["Al", 0.8772, 0.1527, 0.6225], ["Al", 0.9681, 0.4815, 0.2763], ["Al", 0.6057, 0.2784, 0.4253], ["Al", 0.8205, 0.8569, 0.5064], ["O", 0.4993, 0.1573, 0.5569], ["N", 0.2932, 0.1842, 0.342], ["N", 0.6332, 0.6391, 0.7363], ["N", 0.5252, 0.9586, 0.4905], ["N", 0.5806, 0.7543, 0.6313], ["N", 0.6952, 0.7243, 0.5494], ["Al", 0.4409, 0.9101, 0.3549], ["Al", 0.0165, 0.4876, 0.7976], ["Al", 0.0027, 0.2751, 0.347], ["Al", 0.7229, 0.0307, 0.7298], ["O", 0.2023, 0.6134, 0.7912], ["Al", 0.2123, 0.7771, 0.6346], ["O", 0.9529, 0.7451, 0.7471], ["N", 0.6081, 0.3343, 0.2983], ["N", 0.3284, 0.5591, 0.7041], ["Al", 0.8405, 0.5969, 0.6353], ["N", 0.1442, 0.8599, 0.8169], ["Al", 0.7844, 0.1844, 0.8368], ["N", 0.799, 0.37, 0.403], ["Al", 0.1799, 0.727, 0.4313], ["Al", 0.7344, 0.2951, 0.338], ["N", 0.8035, 0.9592, 0.458], ["O", 0.2377, 0.9702, 0.9001], ["Al", 0.762, 0.9624, 0.3419], ["Al", 0.5055, 0.5087, 0.4457], ["Al", 0.6286, 0.4797, 0.3443], ["Al", 0.0984, 0.2778, 0.8149], ["N", 0.1066, 0.034, 0.4196], ["N", 0.7049, 0.0581, 0.5907], ["Al", 0.1944, 0.0377, 0.8428], ["Al", 0.1431, 0.8665, 0.7461], ["O", 0.8719, 0.4919, 0.2275], ["Al", 0.4967, 0.6535, 0.5731], ["N", 0.0212, 0.6608, 0.6069], ["N", 0.9605, 0.3173, 0.8259], ["N", 0.1897, 0.4217, 0.3454], ["N", 0.0398, 0.3483, 0.6322], ["N", 0.1182, 0.6484, 0.3029], ["Al", 0.8287, 0.7551, 0.2919], ["O", 0.8138, 0.5603, 0.4907], ["N", 0.4267, 0.168, 0.4542], ["Al", 0.5219, 0.7067, 0.6995], ["Al", 0.5121, 0.1339, 0.81], ["Al", 0.8698, 0.9582, 0.8239], ["Al", 0.3812, 0.8337, 0.5352], ["Al", 0.0947, 0.0295, 0.3451], ["Al", 0.0965, 0.0474, 0.5631], ["Al", 0.0713, 0.876, 0.4564], ["N", 0.1483, 0.0235, 0.7117], ["N", 0.9492, 0.0783, 0.3476], ["O", 0.1762, 0.5687, 0.441], ["N", 0.3124, 0.885, 0.4014], ["Al", 0.2649, 0.5975, 0.308], ["N", 0.9956, 0.8833, 0.5187], ["Al", 0.2915, 0.1784, 0.4157], ["O", 0.7176, 0.4522, 0.6754], ["Al", 0.2695, 0.8433, 0.8623], ["O", 0.7552, 0.4877, 0.5785], ["Al", 0.7303, 0.4863, 0.2564], ["Al", 0.9842, 0.3239, 0.7024], ["Al", 0.6359, 0.1094, 0.5367], ["O", 0.6552, 0.0682, 0.7869], ["N", 0.5134, 0.7301, 0.8213], ["Al", 0.4455, 0.1646, 0.3186], ["Al", 0.2473, 0.4758, 0.6418], ["O", 0.6668, 0.2466, 0.8535], ["N", 0.7525, 0.2686, 0.5001], ["Al", 0.0412, 0.9432, 0.6518], ["O", 0.4513, 0.9654, 0.8469], ["Al", 0.3136, 0.3775, 0.5386], ["Al", 0.4211, 0.9571, 0.7091], ["N", 0.5454, 0.688, 0.4312], ["Al", 0.285, 0.4065, 0.7441], ["Al", 0.8213, 0.5441, 0.4236], ["O", 0.4038, 0.7335, 0.3436], ["O", 0.2071, 0.4003, 0.4947], ["N", 0.8621, 0.771, 0.6558], ["Al", 0.1828, 0.4109, 0.4244], ["N", 0.4706, 0.1316, 0.6709], ["Al", 0.1864, 0.8402, 0.2761], ["N", 0.2364, 0.8017, 0.7041], ["O", 0.0253, 0.4891, 0.535], ["N", 0.6878, 0.7955, 0.3123], ["N", 0.7977, 0.194, 0.6905], ["Al", 0.2003, 0.5524, 0.5073], ["Al", 0.8619, 0.2882, 0.4464], ["Al", 0.6694, 0.2669, 0.6955], ["Al", 0.4261, 0.2358, 0.5183], ["O", 0.3846, 0.0417, 0.7598], ["Al", 0.3858, 0.0586, 0.6083], ["H", 0.4293, 0.9754, 0.2633], ["H", 0.2149, 0.9327, 0.1897], ["H", 0.7089, 0.6544, 0.2002], ["H", 0.1089, 0.7627, 0.1906], ["H", 0.3075, 0.0333, 0.9237], ["H", 0.2727, 0.6722, 0.9208], ["H", 0.9257, 0.5416, 0.8664], ["H", 0.5907, 0.4953, 0.8743]]}, "structure_after_r2scan": {"lattice_angstrom": [[11.0, 0.0, 0.0], [-5.5, 9.526, 0.0], [0.0, 0.0, 26.508]], "sites_fractional": [["Mo", 0.1279, 0.6702, 0.0511], ["S", 0.7948, 0.3366, 0.9916], ["S", 0.7932, 0.3366, 0.1098], ["Mo", 0.2938, 0.0035, 0.0515], ["S", 0.9619, 0.671, 0.9918], ["S", 0.9597, 0.6688, 0.1096], ["Mo", 0.1269, 0.1716, 0.0519], ["S", 0.7944, 0.8371, 0.992], ["S", 0.7935, 0.8366, 0.11], ["Mo", 0.2943, 0.5039, 0.0513], ["S", 0.9612, 0.1709, 0.9922], ["S", 0.9596, 0.1705, 0.1105], ["Mo", 0.462, 0.8369, 0.0506], ["S", 0.1268, 0.5028, 0.9924], ["S", 0.1275, 0.5039, 0.1104], ["Mo", 0.4603, 0.3368, 0.0509], ["S", 0.1254, 0.0051, 0.9937], ["S", 0.1266, 0.004, 0.1103], ["Mo", 0.6277, 0.6701, 0.0508], ["S", 0.2931, 0.3368, 0.9923], ["S", 0.2951, 0.3381, 0.1104], ["Mo", 0.7944, 0.0038, 0.051], ["S", 0.4611, 0.6695, 0.9919], ["S", 0.4618, 0.6707, 0.11], ["Mo", 0.6277, 0.1701, 0.0506], ["S", 0.2946, 0.8377, 0.993], ["S", 0.2965, 0.8364, 0.1094], ["Mo", 0.7942, 0.503, 0.0505], ["S", 0.4602, 0.1701, 0.9922], ["S", 0.4613, 0.1704, 0.11], ["Mo", 0.96, 0.8365, 0.0513], ["S", 0.6272, 0.5032, 0.9917], ["S", 0.6278, 0.5029, 0.1095], ["Mo", 0.9604, 0.337, 0.0513], ["S", 0.6283, 0.0037, 0.9916], ["S", 0.6277, 0.0039, 0.1097], ["Al", 0.5409, 0.695, 0.3627], ["Al", 0.7158, 0.4067, 0.8221], ["Al", 0.3909, 0.9807, 0.4583], ["O", 0.3322, 0.3652, 0.4168], ["Al", 0.3558, 0.1539, 0.7181], ["N", 0.3822, 0.9744, 0.2949], ["Al", 0.9526, 0.7325, 0.8174], ["N", 0.6973, 0.6309, 0.2367], ["N", 0.2622, 0.6795, 0.8852], ["N", 0.851, 0.9606, 0.7477], ["N", 0.0026, 0.2621, 0.4214], ["Al", 0.0573, 0.509, 0.6036], ["N", 0.4092, 0.3337, 0.7402], ["N", 0.8175, 0.5931, 0.3215], ["Al", 0.5672, 0.9142, 0.63], ["N", 0.5546, 0.8973, 0.7034], ["Al", 0.4156, 0.3481, 0.815], ["N", 0.8931, 0.3118, 0.3077], ["O", 0.6268, 0.9541, 0.379], ["Al", 0.9647, 0.0774, 0.4231], ["N", 0.3953, 0.8902, 0.6029], ["Al", 0.6852, 0.5527, 0.5342], ["Al", 0.329, 0.3724, 0.344], ["Al", 0.581, 0.9114, 0.834], ["N", 0.5033, 0.4375, 0.512], ["N", 0.2181, 0.8271, 0.4984], ["Al", 0.5425, 0.6356, 0.2689], ["O", 0.5621, 0.1561, 0.3668], ["N", 0.039, 0.8636, 0.3089], ["O", 0.7645, 0.0142, 0.858], ["N", 0.173, 0.8375, 0.2086], ["N", 0.3742, 0.666, 0.5342], ["N", 0.0044, 0.7042, 0.4147], ["Al", 0.0026, 0.698, 0.3441], ["N", 0.2595, 0.1946, 0.5419], ["O", 0.0276, 0.4893, 0.7276], ["O", 0.3765, 0.6096, 0.2549], ["O", 0.2247, 0.6155, 0.6295], ["Al", 0.3313, 0.6073, 0.8363], ["Al", 0.8483, 0.4423, 0.5305], ["N", 0.8212, 0.7763, 0.8347], ["Al", 0.0471, 0.0851, 0.7474], ["N", 0.9065, 0.5461, 0.8303], ["Al", 0.6405, 0.6646, 0.812], ["Al", 0.093, 0.8047, 0.5552], ["Al", 0.6146, 0.8769, 0.4478], ["Al", 0.2144, 0.6276, 0.7254], ["N", 0.954, 0.0221, 0.611], ["N", 0.5947, 0.4794, 0.8375], ["Al", 0.7754, 0.8286, 0.613], ["Al", 0.8237, 0.778, 0.7257], ["O", 0.3764, 0.1797, 0.8356], ["N", 0.6263, 0.4573, 0.4121], ["O", 0.3684, 0.4713, 0.5979], ["N", 0.1021, 0.2709, 0.7391], ["N", 0.0696, 0.0909, 0.8224], ["N", 0.6436, 0.3182, 0.7617], ["N", 0.2924, 0.4185, 0.8191], ["Al", 0.6051, 0.4512, 0.7272], ["N", 0.1826, 0.9518, 0.6053], ["N", 0.4984, 0.5253, 0.3281], ["Al", 0.8819, 0.1517, 0.6228], ["Al", 0.972, 0.4806, 0.2759], ["Al", 0.6043, 0.276, 0.4231], ["Al", 0.8268, 0.8588, 0.5081], ["O", 0.5031, 0.1555, 0.557], ["N", 0.2965, 0.1847, 0.3418], ["N", 0.6387, 0.6376, 0.7378], ["N", 0.5304, 0.959, 0.4907], ["N", 0.5858, 0.7523, 0.6324], ["N", 0.7, 0.7232, 0.5499], ["Al", 0.4448, 0.9121, 0.3546], ["Al", 0.0205, 0.487, 0.7981], ["Al", 0.0063, 0.2751, 0.3473], ["Al", 0.7278, 0.0292, 0.7308], ["O", 0.2064, 0.6131, 0.7922], ["Al", 0.2185, 0.7767, 0.6357], ["O", 0.9576, 0.7448, 0.749], ["N", 0.6114, 0.3339, 0.2978], ["N", 0.3339, 0.5578, 0.7055], ["Al", 0.8465, 0.5959, 0.6364], ["N", 0.1489, 0.8588, 0.818], ["Al", 0.7891, 0.1837, 0.8374], ["N", 0.7974, 0.3619, 0.4038], ["Al", 0.1835, 0.7263, 0.4312], ["Al", 0.7361, 0.2915, 0.3374], ["N", 0.8077, 0.9576, 0.4585], ["O", 0.2413, 0.9697, 0.9011], ["Al", 0.7661, 0.9621, 0.3421], ["Al", 0.51, 0.5091, 0.4458], ["Al", 0.6322, 0.4799, 0.3438], ["Al", 0.103, 0.277, 0.8154], ["N", 0.1101, 0.0324, 0.4192], ["N", 0.7086, 0.0571, 0.5921], ["Al", 0.1986, 0.0368, 0.8435], ["Al", 0.1475, 0.8653, 0.7471], ["O", 0.8752, 0.4897, 0.2271], ["Al", 0.5026, 0.6529, 0.5739], ["N", 0.0282, 0.6623, 0.608], ["N", 0.9654, 0.3166, 0.8263], ["N", 0.1936, 0.423, 0.3455], ["N", 0.0455, 0.3473, 0.6329], ["N", 0.1215, 0.6479, 0.3025], ["Al", 0.8328, 0.7552, 0.2911], ["O", 0.817, 0.5561, 0.4912], ["N", 0.43, 0.167, 0.4541], ["Al", 0.527, 0.7047, 0.7008], ["Al", 0.5176, 0.1332, 0.8108], ["Al", 0.8737, 0.9565, 0.825], ["Al", 0.3873, 0.8334, 0.5356], ["Al", 0.0986, 0.0293, 0.3451], ["Al", 0.1028, 0.047, 0.5637], ["Al", 0.0735, 0.8743, 0.4563], ["N", 0.1534, 0.0227, 0.7126], ["N", 0.9533, 0.0779, 0.3477], ["O", 0.1793, 0.568, 0.4414], ["N", 0.3159, 0.8839, 0.4013], ["Al", 0.2695, 0.5982, 0.3077], ["N", 0.0018, 0.8837, 0.519], ["Al", 0.2943, 0.1778, 0.4156], ["O", 0.7233, 0.4508, 0.6766], ["Al", 0.274, 0.8426, 0.863], ["O", 0.7613, 0.4882, 0.5795], ["Al", 0.7354, 0.4873, 0.2566], ["Al", 0.9895, 0.3224, 0.7033], ["Al", 0.6422, 0.1091, 0.5376], ["O", 0.659, 0.068, 0.7876], ["N", 0.5183, 0.7297, 0.8225], ["Al", 0.4476, 0.1644, 0.3173], ["Al", 0.2528, 0.4754, 0.6429], ["O", 0.6718, 0.2455, 0.8547], ["N", 0.7649, 0.2684, 0.5033], ["Al", 0.0466, 0.9419, 0.6525], ["O", 0.4559, 0.965, 0.8483], ["Al", 0.3186, 0.3777, 0.539], ["Al", 0.4264, 0.9562, 0.7103], ["N", 0.548, 0.6877, 0.4307], ["Al", 0.2904, 0.4054, 0.7453], ["Al", 0.8237, 0.539, 0.4246], ["O", 0.4093, 0.7357, 0.3425], ["O", 0.2114, 0.3995, 0.4948], ["N", 0.868, 0.7697, 0.6569], ["Al", 0.1863, 0.4104, 0.4247], ["N", 0.4759, 0.1303, 0.6719], ["Al", 0.1873, 0.839, 0.2758], ["N", 0.2416, 0.8014, 0.7052], ["O", 0.0335, 0.4928, 0.5362], ["N", 0.6919, 0.7955, 0.312], ["N", 0.8033, 0.1928, 0.6914], ["Al", 0.206, 0.5522, 0.5075], ["Al", 0.8638, 0.2826, 0.4476], ["Al", 0.6744, 0.2652, 0.6966], ["Al", 0.4311, 0.2355, 0.5184], ["O", 0.3898, 0.0406, 0.7609], ["Al", 0.3917, 0.0579, 0.609], ["H", 0.4319, 0.974, 0.2623], ["H", 0.194, 0.924, 0.1887], ["H", 0.7117, 0.6536, 0.1992], ["H", 0.09, 0.7537, 0.1925], ["H", 0.3173, 0.0379, 0.9217], ["H", 0.2949, 0.6843, 0.9212], ["H", 0.9304, 0.5391, 0.8673], ["H", 0.5953, 0.4947, 0.8756]]}, "definitions": "The barrier for holes is the channel's valence edge less the insulator's, and that for electrons is the insulator's conduction edge less the channel's. By our own rule, the glass's valence edge passes over one filled level for every 20 anions, which in oxides usually puts it 0.2 to 0.7 eV under the highest, and with nitrogen can put it further. Its conduction edge passes over up to as many empty levels that are spread over fewer than ten atoms.", "run_times": ["r²SCAN and HSE06 on the channel in our DFT code, 2 runs (3 to 12 atoms): 8 to 30 s each on 16 vCPUs (AMD EPYC, Intel Xeon).", "melt, quench and vibrations of the glass with PET-MAD, 6 runs (135 atoms): 2,981 to 3,969 s each on 4 vCPUs (AMD EPYC).", "r²SCAN relaxation of the glass in our DFT code, 6 runs (135 atoms): 101 to 313 s each on 16 vCPUs (AMD EPYC, Intel Xeon).", "levels of the glass in our DFT code, once with HSE06 and twice with dielectric-dependent PBE0, 6 runs (135 atoms): 125 to 267 s each on 16 vCPUs (AMD EPYC).", "melt and quench of the film with PET-MAD, 16 runs (163 atoms): 945 to 3,179 s each on 4 vCPUs (AMD EPYC, Intel Xeon).", "relaxation of the sheet on the film with PET-MAD and D3, 16 runs (199 atoms): 350 to 1,351 s each on 4 vCPUs (AMD EPYC, Intel Xeon).", "r²SCAN+rVV10 relaxation of the stack in our DFT code, 16 runs (199 atoms): 61 to 206 s each on 16 vCPUs (AMD EPYC, Intel Xeon)."]}